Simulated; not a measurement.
{"formula": "Cs2O", "space_group": "R-3m", "property": "Seebeck coefficient against doping and temperature", "of": {"carriers": "holes"}, "method": {"name": "Boltzmann equation at a constant relaxation time, on HSE06's bands with spin–orbit coupling, as our own script fitted them to its levels and r²SCAN's", "program": "The DFT code and BoltzTraP2 26.3.1", "known_error": "In our only tests with gaps over 1 eV in r²SCAN, on three oxides and TiCoSb, whose gaps reach 2.2 eV, it fell short of all 14 measured coefficients, typically by a third."}, "notes": ["BoltzTraP2 interpolated the bands from 146 k-points that symmetry leaves distinct, and misses further points near the edges by about 1 meV.", "Each mass is that of one parabolic band with as many holes and the same conductivity or Seebeck coefficient.", "The values without an axis are for grains of all orientations side by side.", "While one sign of carrier conducts, the coefficient depends on how the relaxation time changes with energy, and not on its length. The second set of values has scattering in proportion to the density of states, which in doped crystals missed measurements by more, nearly always falling short, and sometimes had the wrong sign.", "Doping only moves the Fermi level in the static crystal's bands, which is crude at 10²¹ per cm³. Phonon drag and polarons are left out, and whether the crystal can be so doped or so heated isn't calculated.", "The remaining notes are on the crystal's structure and ground state.", "The gap in r²SCAN+rVV10 is typically 20 to 30% too narrow, by our tests."], "caution": "Some of these results are doubtful; see the notes after them.", "structure": {"cell": {"a": 4.132, "c": 19.421}, "sites": [["Cs", "6c", 0, 0, 0.2553], ["O", "3a", 0, 0, 0]], "relaxed_in": "r²SCAN+rVV10", "starting_structure": "a measured one from the Crystallography Open Database"}, "values": {"net_doping_per_cm3": [1e+18, 1e+19, 1e+20, 1e+21], "seebeck_coefficient_microvolt_per_K": {"300 K": [704, 506, 312, 144], "600 K": [808, 609, 412, 222], "900 K": [861, 662, 464, 269]}, "seebeck_coefficient_with_scattering_by_density_of_states_microvolt_per_K": {"300 K": [621, 423, 229, 65], "600 K": [733, 535, 338, 154], "900 K": [800, 601, 404, 212]}, "seebeck_coefficient_by_axis_microvolt_per_K": {"a": {"300 K": [716, 518, 324, 157], "600 K": [823, 625, 427, 236], "900 K": [874, 675, 477, 282]}, "c": {"300 K": [680, 482, 286, 112], "600 K": [762, 564, 366, 171], "900 K": [807, 608, 410, 213]}}, "conductivity_over_relaxation_time_1e18_per_ohm_m_s": {"300 K": [0.01, 0.1, 1.0, 8.6], "600 K": [0.0067, 0.067, 0.66, 6.0], "900 K": [0.005, 0.05, 0.5, 4.7]}, "conductivity_over_relaxation_time_by_axis_1e18_per_ohm_m_s": {"a": {"300 K": [0.011, 0.1, 1.0, 9.2], "600 K": [0.0075, 0.075, 0.75, 7.0], "900 K": [0.006, 0.06, 0.6, 5.8]}, "c": {"300 K": [0.01, 0.1, 0.99, 7.3], "600 K": [0.005, 0.05, 0.49, 4.1], "900 K": [0.0029, 0.029, 0.29, 2.6]}}, "fermi_level_below_the_valence_band_top_eV": {"300 K": [-0.15, -0.09, -0.03, 0.05], "600 K": [-0.37, -0.25, -0.13, 0.0], "900 K": [-0.61, -0.43, -0.25, -0.07]}, "conductivity_mass_in_electron_masses": {"300 K": [2.7, 2.7, 2.8, 3.3], "600 K": [4.2, 4.2, 4.3, 4.7], "900 K": [5.6, 5.6, 5.7, 6.0]}, "seebeck_mass_in_electron_masses": {"300 K": [5.1, 5.1, 5.2, 5.8], "600 K": [5.7, 5.7, 5.7, 5.8], "900 K": [5.7, 5.7, 5.7, 5.7]}, "highest_power_factor_over_relaxation_time_1e10_W_per_m_K2_s": {"300 K": 18, "600 K": 30, "900 K": 34}, "doping_at_that_power_factor_per_cm3": {"300 K": 1e+21, "600 K": 1e+21, "900 K": 1e+21}, "seebeck_coefficient_at_that_power_factor_microvolt_per_K": {"300 K": 146, "600 K": 222, "900 K": 269}, "gap_of_these_bands_eV": 2.26}, "ground_state": {"method": "r²SCAN+rVV10", "program": "dft", "energy_above_hull_meV_per_atom": 0, "magnetic_order": "none"}, "notes_on_the_results": {"notes": ["The bands are r²SCAN's, corrected by a fit to HSE06's own levels at 58 k-points. Near the edges the fit misses a point that is left out of it by about 2 meV, on average.", "The bands have a gap of 2.26 eV, against a gap of 1.65 eV in r²SCAN with spin–orbit coupling.", "Within 0.3 eV of their top, the valence bands have maxima at the zone-boundary point k = (0.5, 0, 0.5) (3 valleys) and at a point near k = (0.31, 0.37, 0.5) (2 valleys, 0.21 eV lower). Here k is in the reciprocal axes of the conventional cell. Valleys with a barrier of under 15 meV between them count as one.", "The highest power factor is sought among the dopings of 10¹⁷ to 10²¹ per cm³ that give the coefficient the carriers' own sign, and leave the Fermi level within 0.5 eV of the gap. At 600 and 900 K it is still rising at one of those limits."]}, "run_times": {"this_property": ["r²SCAN single point, 2 runs (3 atoms): 4 s (108 k-points) and 6 s (500 k-points) on 4 vCPUs (AMD EPYC).", "r²SCAN single point with band energies, 3 runs (3 atoms, 108 k-points): from 4 s (bands at 11 k-points) to 5 s (bands at 19 k-points) on 4 vCPUs (AMD EPYC), summing to 14 s.", "r²SCAN+SOC single point with band energies, 5 runs (3 atoms, 108 k-points): from 7 s (bands at 4 k-points) to 12 s (bands at 106 k-points) on 4 vCPUs, summing to 46 s.", "Gaussian-process model of a hybrid's correction to the bands, 3 runs: 1 to 2 s each on 4 vCPUs (AMD EPYC), summing to 4 s.", "HSE06+SOC single point with band energies, 2 runs (3 atoms, 64 k-points, light settings): 24 s (bands at 20 k-points) and 25 s (bands at 28 k-points) on 16 vCPUs (AMD EPYC).", "BoltzTraP2, band interpolation and Boltzmann transport (3 atoms, 4 bands, 146 irreducible k-points): 6 s on 4 vCPUs (AMD EPYC).", "BoltzTraP2, band interpolation and search for valleys (3 atoms, 4 bands, 146 irreducible k-points): 4 s on 4 vCPUs (AMD EPYC).", "Together these used 19 vCPU-minutes."]}}